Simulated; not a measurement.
{"formula": "ScV6Sn4", "space_group": "R-3m", "property": "Bader charges", "method": {"name": "r²SCAN, with Bader's analysis of the density", "program": "our DFT code", "known_error": "In our tests on over 100 crystals, our DFT code's and VASP's mean charges of an element differed by 0.01 e in the median, and by about 0.3 e at most, in perchlorates, where our DFT code's match a calculation with all the electrons."}, "notes": ["Sites are numbered by element in the order of the structure's list, and are given only where an element's atoms differ by 0.05 e or more.", "A Bader charge is not an oxidation state: in a salt it's usually smaller, and in an alloy it also counts how the atoms share the space.", "Our own script averages the atoms' charges, and gives any maximum of the density on a bond between two like atoms of a non-metal or metalloid to those atoms.", "Electrons between the atoms, as in an electride, count as an atom's unless the density has a maximum there.", "The values leave out spin–orbit coupling.", "The remaining notes are on the crystal's structure and ground state.", "r²SCAN can give a metal moments that are too large, or that the real one lacks, and can choose the wrong order."], "caution": "The crystal's structure or ground state is in some doubt; see the notes after the results.", "values": {"mean_charges_e": {"Sc": 1.48, "V": 0.51, "Sn": -1.14}, "charges_of_unlike_sites_e": {"Sn1": -1.26, "Sn2": -1.03}, "mean_basin_volumes_Å3": {"Sc": 12.2, "V": 13.1, "Sn": 25.4}}, "structure": {"cell": {"a": 5.529, "c": 21.794}, "sites": [["Sc", "3a", 0, 0, 0], ["V", "18h", 0.1524, 0.8476, 0.4399], ["Sn", "6c", 0, 0, 0.1284], ["Sn", "6c", 0, 0, 0.3295]], "relaxed_in": "r²SCAN", "starting_structure": "a calculated one from the Open Quantum Materials Database"}, "ground_state": {"method": "r²SCAN", "program": "our DFT code", "energy_above_hull_meV_per_atom": 31, "magnetic_order": "antiferromagnetic"}, "notes_on_the_results": {"notes": ["The remaining notes are on the crystal's structure and ground state.", "In its magnetic order, a distortion strains the crystal by up to 1.1% and shifts atoms by up to 0.08 Å, which is averaged out in the structure that is given."]}, "run_times": {"this_property": ["Our DFT code, r²SCAN single point with Bader charges (11 atoms, 486 k-points, spin-polarised): 1.8 min on 16 vCPUs (AMD EPYC)."]}}